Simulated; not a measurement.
{"formula": "SrMgSi", "space_group": "Pnma", "property": "elastic stiffness", "method": {"name": "r²SCAN, from the stresses under strains of about 1% with the atoms relaxed, at 0 K", "program": "dft", "known_error": "In our tests of r²SCAN on semiconductors and insulators without moments, the bulk modulus was typically 6% from the measured one (167 crystals), and the shear modulus 4%, mostly too high (57)."}, "notes": ["The constants are the independent ones, in Voigt's notation, with x along a and y in the plane of a and b.", "The first three moduli are a polycrystal's, as Hill's means of Reuss's and Voigt's bounds, and they give the sound speeds and the Debye temperature. The hydrostatic bulk modulus is a single crystal's, in the limit of zero pressure. The minimum conductivity is Cahill's estimate of what vibrations alone would carry in the same solid fully disordered, at high temperature, and isn't the crystal's.", "An elastically stable crystal can still have unstable vibrations.", "The remaining notes are on the crystal's structure and ground state.", "A real form can lie above another if it is made at high pressure or temperature. DFT can also misrank two forms, as r²SCAN puts rutile above anatase, and hcp Co above bcc."], "caution": "The crystal's structure or ground state is in some doubt; see the notes after the results.", "structure": {"cell": {"a": 7.82, "b": 4.597, "c": 8.476}, "sites": [["Sr", "4c", 0.0139, 0.25, 0.1843], ["Mg", "4c", 0.1427, 0.25, 0.5646], ["Si", "4c", 0.2824, 0.25, 0.8923]], "relaxed_in": "r²SCAN", "starting_structure": "a calculated one from the Materials Project"}, "values": {"bulk_modulus_GPa": 45.7, "shear_modulus_GPa": 35.8, "young_modulus_GPa": 85.2, "poisson_ratio": 0.19, "elastically_stable": true, "elastic_constants_GPa": {"C11": 106, "C12": 18.0, "C13": 21.4, "C22": 105, "C23": 36.6, "C33": 59.4, "C44": 49.4, "C55": 33.2, "C66": 42.4}, "density_g_per_cm3": 3.05, "hydrostatic_bulk_modulus_GPa": 44.5, "bulk_modulus_bounds_GPa": [44.5, 47.0], "shear_modulus_bounds_GPa": [33.6, 38.0], "universal_anisotropy_index": 0.7, "bulk_over_shear_modulus": 1.28, "young_moduli_along_x_y_z_GPa": [98.3, 82.3, 44.4], "linear_compressibilities_along_x_y_z_per_TPa": [6.28, 4.28, 11.9], "longitudinal_sound_speed_km_per_s": 5.53, "transverse_sound_speed_km_per_s": 3.43, "mean_sound_speed_km_per_s": 3.78, "debye_temperature_K": 383, "minimum_lattice_thermal_conductivity_W_per_m_K": 0.8}, "ground_state": {"method": "r²SCAN", "program": "dft", "energy_above_hull_meV_per_atom": 12, "magnetic_order": "none"}, "notes_on_the_results": {"notes": ["The remaining notes are on the crystal's structure and ground state.", "The crystal lies 12 meV per atom above another structure of this formula, one built by analogy with a form of BaMgSi, in space group P4/nmm.", "In r²SCAN, a gap as narrow as this crystal's is often half the real one, or less."]}, "run_times": {"this_property": ["r²SCAN relaxation in a fixed cell for the elastic constants, 6 runs (12 atoms, 728 k-points): from 64 s to 81 s (both of those: 4 steps) on 16 vCPUs, summing to 7.1 min."]}}